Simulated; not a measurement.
{"formula": "Ta4Pt5Sn5", "space_group": "I-4", "property": "orbital make-up of the electronic states", "method": {"name": "r²SCAN, with Löwdin's projections of the states", "program": "our DFT code", "known_error": "In our tests on 61 crystals, our DFT code and VASP agreed within 0.05 eV on a centre and 1 point on a share nine times in ten, but another choice of orbitals often changes a share by 10 to 60% of itself, and typically moves a centre by 0.1 eV, or by 0.3 for an early metal's d and 0.7 for a metal's p."}, "notes": ["Our DFT code projects the states on free atoms' orbitals, made orthogonal by Löwdin's method, and our own script averages over energy, so counts and shares are approximate.", "A shell's centre is the mean energy of the middle 80% of its filled states, over all its element's atoms, and its marks are the means around their 10% and 90% points. Its count includes its share of the bonds, so a formally empty shell has one too.", "Energies are from the valence-band top, and states are counted down to −12 eV, or −17 for Ta 5d, Sn 5s and Sn 5p. A shell may have gaps between its marks, so its centre is a mean and needn't be a level. Weight in a distant band can pull a mark far out, and the centre too.", "The shares of the highest filled and the lowest empty state are means over any states that are degenerate with them. Those within 0.3 eV can differ, since a flatter band nearby can outweigh that state.", "The rest of the states lies in shells that aren't named, such as most elements' outer s, or in no orbital, as between the atoms. Most metals' empty p shells aren't projected on, so their neighbours' counts and shares take in part of that weight.", "These states are calculated without spin–orbit coupling, which would split Pt 5d, Sn 5p and Ta 5d.", "The remaining notes are on the crystal's structure and ground state.", "In an intermetallic compound, boride, carbide or silicide of a transition metal, the gap in r²SCAN can be too wide as well as too narrow."], "structure": {"cell": {"a": 9.814, "c": 6.241}, "sites": [["Ta", "8g", 0.0986, 0.1989, 0.2531], ["Pt", "2a", 0, 0, 0], ["Pt", "8g", 0.1087, 0.7154, 0.4742], ["Sn", "2c", 0, 0.5, 0.25], ["Sn", "8g", 0.0867, 0.2209, 0.7592]], "relaxed_in": "r²SCAN", "starting_structure": "a calculated one from the Open Quantum Materials Database"}, "values": {"filled_shells": {"Ta 5d": {"electrons_per_atom": 3.9, "centre_eV": -2.49, "lower_mark_eV": -5.8, "upper_mark_eV": -0.4}, "Pt 5d": {"electrons_per_atom": 8.8, "centre_eV": -4.23, "lower_mark_eV": -5.5, "upper_mark_eV": -2.6}, "Sn 5s": {"electrons_per_atom": 1.4, "centre_eV": -7.56, "lower_mark_eV": -9.4, "upper_mark_eV": -2.6}, "Sn 5p": {"electrons_per_atom": 2.9, "centre_eV": -2.89, "lower_mark_eV": -5.9, "upper_mark_eV": -0.5}}, "shares_within_0.3_eV_of_the_valence_band_top_percent": {"Ta 5d": 51, "Sn 5p": 28, "Pt 5d": 11, "Sn 5s": 2, "the rest": 8}, "shares_within_0.3_eV_of_the_conduction_band_bottom_percent": {"Ta 5d": 69, "Pt 5d": 15, "Sn 5p": 11, "Sn 5s": 2, "the rest": 4}, "shares_of_the_highest_filled_state_percent": {"Ta 5d": 56, "Sn 5p": 24, "Pt 5d": 10, "Sn 5s": 2, "the rest": 8}, "shares_of_the_lowest_empty_state_percent": {"Ta 5d": 88, "Pt 5d": 3, "Sn 5s": 3, "Sn 5p": 3, "the rest": 3}}, "ground_state": {"method": "r²SCAN", "program": "our DFT code", "energy_above_hull_meV_per_atom": 0, "magnetic_order": "none"}, "run_times": {"this_property": ["Our DFT code, r²SCAN single point with density of states (14 atoms, 5×5×5 k-mesh, 11×11×11 k-mesh for the density of states): 50 s on 16 vCPUs (AMD EPYC)."]}}